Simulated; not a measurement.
{"formula": "K3IrF6", "space_group": "P2_1/c", "property": "band gap", "method": {"name": "HSE06, without phonons or spin–orbit coupling, but for the values that name the coupling", "program": "dft", "known_error": "We have no test on such crystals, and in our tests on nine compounds of Pd, Pt or Ir without moments, none an oxide, fluoride or chloride, HSE06 missed the measured gap by 0.3 eV on average, either way."}, "notes": ["If this gap lies between the filled and the empty d levels of Ir, excitations within that shell can absorb light far below it.", "The change that spin–orbit coupling makes to the gap is from HSE06 made self-consistent with it.", "Coordinates of k are in the reciprocal axes of the conventional cell."], "values": {"band_gap_eV": 4.79, "gap_type": "indirect, but nearly direct", "valence_top_at": "Γ", "conduction_bottom_at": "zone-boundary point k = (0.5, 0.5, −0.5)", "least_direct_gap_eV": 4.81, "least_direct_gap_at": "zone-boundary point k = (0.5, 0.5, −0.5)", "band_gap_with_spin_orbit_eV": 4.46, "gap_type_with_spin_orbit": "direct, or nearly so", "least_direct_gap_with_spin_orbit_eV": 4.46}, "structure": {"cell": {"a": 6.076, "b": 6.374, "c": 10.565, "beta": 124.47}, "sites": [["K", "2a", 0, 0, 0], ["K", "4e", 0.2692, 0.0597, 0.7503], ["Ir", "2d", 0.5, 0, 0.5], ["F", "4e", 0.1816, 0.0397, 0.2819], ["F", "4e", 0.277, 0.6759, 0.046], ["F", "4e", 0.3935, 0.2356, 0.0586]], "relaxed_in": "r²SCAN", "starting_structure": "a calculated one from the Alexandria database"}, "ground_state": {"method": "r²SCAN", "program": "dft", "energy_above_hull_meV_per_atom": 13, "band_gap_eV": 3.13, "band_gap_with_spin_orbit_eV": 2.8, "magnetic_order": "none"}, "notes_on_the_results": {"notes": ["The remaining notes are on the crystal's structure and ground state.", "The crystal lies 13 meV per atom above another structure of this formula, one built by analogy with a form of K₃IrCl₆, in space group P2_1/c too but with its atoms arranged differently."]}, "run_times": {"this_property": ["HSE06 single point with band energies, 2 runs (20 atoms): 11 s (12 k-points, bands at 2 k-points) and 24 s (18 k-points, bands at 6 k-points) on 16 vCPUs (Intel Xeon).", "HSE06+SOC single point with band energies (20 atoms, 12 k-points, bands at 2 k-points): 76 s on 32 vCPUs (Intel Xeon).", "Together these used 50 vCPU-minutes."]}}